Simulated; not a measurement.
{"material": "amorphous Ge₄₆Te₅₄ oxide", "nominal_atomic_percent": {"Ge": 15.33, "O": 66.67, "Te": 18.0}, "how_its_cells_were_made": "The learned potential PET-MAD-S 1.6 cooled 6 melts of about 100 atoms (starting temperature 3200 to 3700 K) at 70 to 81 K/ps, with its pressure corrected to DFT's, to 45% of their starting temperature, and then to 300 K in a few ps. VASP, in r²SCAN+rVV10 without spin, then relaxed each glass's atoms and volume at 0 K. Springs kept the hot anions from pairing. So fast a quench leaves more disorder than a real glass has, and the composition may really crystallise or unmix.", "cell": "Number 3 of 6. One cell's values scatter about the glass's.", "atoms_in_the_cell": {"Ge": 16, "O": 68, "Te": 18}, "structure": {"method": "A learned potential's quench, last relaxed in r²SCAN+rVV10 by our DFT code.", "cubic_cell_side_angstrom": 11.596, "positions_angstrom": {"Ge": [[9.38, 8.32, 7.2], [6.94, 10.34, 7.04], [3.86, 4.52, 0.75], [6.37, 6.81, 2.65], [8.01, 1.3, 5.45], [7.57, 5.71, 8.34], [6.08, 2.44, 9.91], [7.57, 6.89, 11.23], [1.02, 6.45, 0.72], [8.99, 7.62, 4.19], [10.08, 4.74, 11.45], [8.41, 2.13, 0.73], [0.8, 7.74, 5.59], [3.42, 6.79, 10.32], [4.79, 4.79, 8.37], [7.04, 11.06, 1.97]], "O": [[3.3, 10.47, 6.13], [6.59, 7.34, 0.99], [4.55, 2.96, 5.11], [8.26, 10.91, 3.23], [3.69, 6.08, 8.75], [4.85, 1.29, 10.38], [2.76, 1.56, 6.12], [7.76, 10.13, 0.66], [11.03, 7.43, 6.71], [11.3, 5.31, 0.97], [6.12, 9.22, 10.32], [11.34, 1.18, 9.74], [4.25, 4.52, 2.57], [3.39, 9.33, 3.88], [11.15, 3.63, 5.02], [6.66, 2.17, 8.28], [8.43, 2.72, 6.43], [4.08, 0.46, 4.08], [9.12, 8.79, 5.5], [2.32, 5.37, 1.38], [5.58, 3.61, 0.8], [5.62, 10.21, 2.56], [1.69, 6.58, 10.67], [4.41, 5.96, 11.5], [6.78, 6.41, 9.75], [9.31, 1.52, 4.27], [9.52, 6.01, 4.6], [4.58, 8.72, 7.91], [3.65, 8.5, 10.44], [8.37, 4.22, 8.85], [2.27, 0.77, 10.82], [7.62, 2.1, 10.72], [4.37, 10.87, 0.25], [5.89, 9.96, 5.72], [9.58, 0.85, 1.33], [7.82, 9.05, 7.83], [0.41, 8.92, 4.34], [0.08, 1.56, 3.11], [5.38, 4.04, 9.84], [6.03, 11.01, 8.38], [0.64, 6.04, 5.01], [2.61, 10.95, 2.2], [10.61, 3.08, 7.87], [3.83, 3.56, 7.61], [6.15, 5.35, 7.38], [6.87, 1.12, 1.43], [6.84, 5.19, 3.04], [4.69, 7.11, 3.07], [1.02, 10.14, 9.98], [10.82, 5.06, 9.86], [6.49, 1.36, 4.66], [1.98, 3.6, 3.63], [8.09, 3.33, 1.98], [10.31, 9.4, 8.28], [11.5, 8.01, 0.43], [7.33, 7.79, 3.71], [1.25, 7.4, 2.32], [9.87, 3.04, 0.05], [8.84, 6.64, 7.61], [8.6, 8.22, 10.62], [8.63, 5.63, 0.16], [0.82, 4.97, 7.55], [3.05, 3.18, 11.54], [3.8, 5.32, 5.22], [9.89, 8.03, 2.7], [10.23, 10.17, 10.85], [8.18, 11.54, 6.56], [2.29, 8.04, 6.38]], "Te": [[0.37, 3.81, 8.93], [0.39, 0.12, 11.04], [4.21, 8.77, 5.99], [4.58, 9.96, 9.4], [8.67, 2.41, 8.3], [11.58, 8.8, 2.31], [3.99, 9.67, 1.7], [7.92, 10.0, 10.38], [4.73, 1.16, 5.76], [0.17, 3.46, 3.23], [2.5, 10.97, 4.3], [2.85, 3.56, 5.91], [10.01, 0.25, 3.07], [10.74, 5.3, 6.04], [11.2, 8.81, 9.93], [3.7, 1.31, 0.32], [6.26, 3.43, 2.59], [3.2, 5.85, 3.51]]}}, "density": {"method": "The volume that VASP's r²SCAN+rVV10 gave after the learned potential's quench.", "known_error": "It was 4% from the measured density (root mean square) in 45 oxide glasses and dense films.", "g_per_cm3": 4.84}, "thermal_conductivity": {"method": "Calculated by the harmonic theory of Allen and Feldman, in r²SCAN+rVV10 without spin, by our plane-wave PAW DFT code. That relaxed the cell's atoms again at its volume, to 0.003 eV/Å, and found its force constants by perturbation theory, at 500 eV and Γ. They were interpolated to 4×4×4 wavevectors, with the long-ranged forces of the Born charges. A mode's diffusivity sums its couplings to the others by the heat flux, and we gave that sum's delta function a Gaussian's standard deviation of 1 meV, which is four spacings of the lower half of the modes. The modes have Bose–Einstein statistics, and the structure is frozen at every temperature. Anharmonicity, the long free paths of sound waves, any electrons' heat and a film's interfaces are left out.", "known_error": "It usually reads low, and it failed its check on films. For about 55 bulk oxide glasses at room temperature, it gave a median 0.8 of the measured value, and 0.65 to 1.1 for eight in ten. About a quarter of those were measured as diffusivities, which we multiplied by our own heat capacities. For 19 oxide and nitride films the median was 0.8 too, but that range was 0.5 to 1.6, and it predicted the changes between one laboratory's films no better than assuming none. In–Zn and In–Ga–Zn oxides read 0.45 to 0.75, and no oxide of Hf or Zr could be checked. Other temperatures are nearly unchecked, and the cold values can be much lower still, as Si₃N₄'s was at 100 K.", "at_300_k_w_per_m_k": 0.47, "along_x_y_and_z_at_300_k_w_per_m_k": [0.51, 0.424, 0.475], "by_temperature_w_per_m_k": {"100 K": 0.277, "150 K": 0.353, "200 K": 0.405, "250 K": 0.442, "300 K": 0.47, "400 K": 0.506, "500 K": 0.526, "600 K": 0.539}}, "dielectric_response": {"method": "Perturbation theory in r²SCAN+rVV10 by our DFT code, on a shifted 2×2×2 mesh, with the ions' part from the harmonic modes at Γ. One soft mode can dominate that part in a cell.", "known_error": "These weren't themselves checked against measurements. In 356 oxide cells both constants were a median 2% above those of a method in VASP, whose static constant erred by about 25% against measured oxides. That one was 1.6 to 1.8 times too high for five of nine films with much La or Zr, and only 0.4 to 0.6 of the four highest measured constants, those of Nb₂O₅, SrTa₂O₆, LaLuO₃ and a bismuth borate.", "electronic_dielectric_constant": 3.66, "static_dielectric_constant": 13.5, "mean_born_charges_e": {"Ge": 3.67, "O": -1.95, "Te": 4.09}}, "run_times": ["r²SCAN+rVV10 relaxation, perturbation theory with a field and Allen–Feldman sums in our DFT code (102 atoms): 874 s on 16 vCPUs (AMD EPYC)."]}